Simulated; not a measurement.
{"formula": "Ca2ErUO6", "space_group": "R3", "property": "magnetic ground state among collinear orders", "method": {"name": "r²SCAN+U (U = 1 eV on uranium)", "program": "our DFT code", "known_error": "On oxides and halides of Ce and uranium we have tested it on only two measured magnets, which are too few to give its error."}, "notes": ["The moments are spins alone, and a site's is that within a sphere whose radius is about 0.4 of its atom's shortest bond.", "Er is calculated as trivalent, with its 4f electrons held in the core, so their moment and levels are left out. Its PAW file is pslibrary's, regenerated with an added f projector that was set by agreement with VASP.", "The moments on uranium are the spins alone, without the orbital moment, which opposes the spin and is usually as large or larger. The real moments on uranium, and their order, may be quite different, or they may vanish.", "The ground state's band edges weren't searched for again with spin–orbit coupling, so its gap with that may be too wide. VASP's runs for spin–orbit coupling didn't start from the ground state's filling of the orbitals, and with a U they may have ended in others.", "In our tests on UO₂, CeO₂ and CeF₃, the gap in r²SCAN+U was about 1 to 3 eV too narrow (against the measured gaps in Chen and Kaltsoyannis, J. Phys. Chem. C 126, 11426, 2022; Lukens et al., Chemical Science, 2023; and Itoh et al., Journal of Luminescence, 2009).", "With spin–orbit coupling a gap in r²SCAN+U is usually too narrow, so it needn't be nearer the real one than the gap without.", "The ground state's values with spin–orbit coupling are our DFT code's without it, plus the changes that VASP finds in r²SCAN+U, since our DFT code can't add it with our PAW files that hold 4f electrons in the core."], "caution": "Some of these results are doubtful; see the notes after them.", "values": {"magnetic_order_without_4f_moments": "ferromagnetic", "kind_of_order_is_decided_in_this_method": false, "net_moment_without_4f_moments_μB_per_formula_unit": 1.0, "magnetisation_without_4f_moments_T": 0.08, "site_moments_without_4f_moments_μB": {"U": 0.9}, "with_spin_orbit": {"sizes_of_spin_moments_without_4f_moments_μB": {"U": 0.89}, "net_spin_moment_without_4f_moments_μB_per_formula_unit": 0.95}, "without_it_on_the_same_k_points": {"sizes_of_spin_moments_without_4f_moments_μB": {"U": 0.92}, "net_spin_moment_without_4f_moments_μB_per_formula_unit": 1.0}, "list_of_orders": [{"order": "spins opposed in none of the U–U pairs at 5.81 Å and all at 5.99 Å", "energy_meV_per_magnetic_atom": 0.0}, {"order": "parallel spins", "energy_meV_per_magnetic_atom": 0}, {"order": "spins opposed in 2/3 of the U–U pairs at 5.81 Å and 1/3 at 5.99 Å", "energy_meV_per_magnetic_atom": 0.1}, {"order": "spins opposed in 2/3 of the U–U pairs at 5.81 Å and 2/3 at 5.99 Å", "energy_meV_per_magnetic_atom": 0.3}]}, "structure": {"cell": {"a": 5.808, "c": 14.891}, "sites": [["Ca", "3a", 0, 0, 0], ["Ca", "3a", 0, 0, 0.4968], ["Er", "3a", 0, 0, 0.219], ["U", "3a", 0, 0, 0.7154], ["O", "9b", 0.0592, 0.3499, 0.7855], ["O", "9b", 0.0642, 0.7006, 0.2886]], "relaxed_in": "r²SCAN+U (U = 1 eV on uranium)", "starting_structure": "a calculated one from the Alexandria database"}, "ground_state": {"method": "r²SCAN+U", "program": "our DFT code", "energy_above_hull_meV_per_atom": 1}, "notes_on_the_results": {"notes": ["The values with spin–orbit coupling rest on a further run, with no atom moved and the spins started along c. All the others leave it out. That run, and the one without it on the same k-points, are VASP's in r²SCAN+U, since our DFT code can't add it with our PAW files that hold 4f electrons in the core. VASP's hold them there too. A small change in an actinide's spin doesn't show that the coupling matters little.", "By their coarse meshes of k-points, the list's energies can be several meV off.", "The magnetic order is undecided, since the lowest states are too close to rank with confidence. One of them has opposed spins and no net moment, and the values are for another.", "This is the lowest state found from five collinear starts. The list's distances and energies, per U, are from rougher runs with fewer k-points, on the structure relaxed from parallel spins. With the full k-points, and relaxed only where that promised a gain, the best other state lies within 0.1 meV per U of it. The gap depends on the order: in r²SCAN+U and on the same k-points, another state, with opposed spins and no net moment, has a gap that is 0.09 eV wider. The list leaves out the state without moments, which lies at +863.", "The electrons with a U may settle in several states, and this is the lowest that a search found in this cell."]}}